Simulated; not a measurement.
{"formula": "LaF3", "space_group": "P6_3/mmc", "property": "point defect", "of": {"defect": "La vacancy"}, "method": {"name": "r²SCAN supercell at one k-point, searched from several starting structures in PBEsol, corrected for its size, and set against HSE06's band edges", "program": "VASP 6.6.1, with our DFT code for the band edges and the permittivity, and pydefect 0.10.1 for the correction"}, "notes": ["Charges from +1 to −3 were calculated, in a supercell of 64 atoms whose images lie 10.3 Å apart. There, at one mean-value k-point, away from Γ, VASP relaxed twelve defect structures with PBEsol, and then, with r²SCAN, the best at each charge that the defect held. A relaxation stops, often at its first step in the second functional, once it is predicted to gain under 4 meV more in the first or 8 meV in the second, and that gain is counted. One that runs out of steps may have up to 50 meV left. The size correction (after Kumagai and Oba) uses a static permittivity of 15.5 to 16.7 by axis.", "The remaining notes are on the crystal's structure and ground state.", "A real form can lie above another if it is made at high pressure or temperature. DFT can also misrank two forms, as r²SCAN puts rutile above anatase, and hcp Co above bcc.", "The gap of a halide in r²SCAN is typically 25 to 35% too narrow, by our tests."], "caution": "Some of these results are doubtful; see the notes after them.", "values": {"stable_charges": null, "transition_levels": null, "formation_energy_with_fermi_level_at_valence_band_top_eV": null, "formation_energy_with_fermi_level_in_mid_gap_eV": null}, "structure": {"cell": {"a": 4.159, "c": 7.341}, "sites": [["La", "2c", "1/3", "2/3", 0.25], ["F", "2b", 0, 0, 0.25], ["F", "4f", "1/3", "2/3", 0.58]], "relaxed_in": "r²SCAN", "starting_structure": "a calculated one from the Materials Project"}, "ground_state": {"method": "r²SCAN", "program": "our DFT code", "energy_above_hull_meV_per_atom": 19, "magnetic_order": "none"}, "notes_on_the_results": {"notes": ["The band edges are HSE06's, by our DFT code, 9.4 eV apart. Aligned by the mean electrostatic potential, HSE06's valence-band top lies 0.99 eV below r²SCAN's, and its conduction-band bottom 1.59 eV above r²SCAN's, whose gap is 6.86 eV with the supercell's settings. Unless it is said below, a deep level stays put while those edges move, so its depth changes by that edge's shift.", "The defect's levels aren't settled, since at a charge of −1 and −3 the whole cell rearranged. Started from the same rearrangement, the perfect supercell falls by 0.74 eV in PBEsol, so at the search's rough settings the crystal itself isn't stable.", "These further numbers aren't settled. States at a charge of −1 and −3 aren't counted, since the whole cell rearranged. If they are counted, then by r²SCAN's own states, at −1 and −3, (−1/−3) lies 1.23 eV above the valence-band top. A rearranged cell's energy may include the 0.74 eV that the perfect supercell gains too. The formation energy in mid-gap is then −4.62 eV, under the conditions of growth that favour the defect most.", "The remaining notes are on the crystal's structure and ground state.", "The crystal lies 19 meV per atom above another structure of this formula, a measured one (COD 9017319) in space group P-3c1."], "on_the_method": {"known_error": "This sort of defect wasn't checked systematically, but donors' levels deeper than 0.1 eV were 0.4 eV from measured ones on average, and anion vacancies' 0.6 eV; formation energies were 0.5 eV off for Schottky and Frenkel pairs, nearly all in halides, and a like calculation of neutral oxygen vacancies was 0.8 eV off."}}, "run_times": {"this_property": ["Our DFT code, r²SCAN single point (8 atoms, 108 k-points): 5 s on 4 vCPUs (AMD EPYC).", "Our DFT code, HSE06 single point with band energies (8 atoms, 75 k-points, bands at 1 k-point): 17 s on 16 vCPUs (AMD EPYC).", "Our DFT code, r²SCAN single point with band energies (8 atoms, 196 k-points, bands at 4 k-points): 6 s on 4 vCPUs (AMD EPYC).", "Our DFT code, r²SCAN DFPT Γ-point phonons, permittivity and Born charges with their ground state (8 atoms, 108 k-points, further k-points of its own for the field's response): 25 s on 4 vCPUs (AMD EPYC).", "pydefect, finite-size charge corrections, 14 runs: 2 to 3 s each on 4 vCPUs, summing to 36 s.", "Its runs, timed or not, include those on the perfect crystal, and any on an element, but not those behind its hull of competing phases."]}}